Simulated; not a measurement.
{"formula": "Dy3Ga5O12", "space_group": "Ia-3d", "property": "relaxed structure and ground state", "method": {"name": "PBE", "program": "our DFT code", "in_general": "The crystal is relaxed with density functional theory in our DFT code, a plane-wave PAW code, using PBE, a GGA functional, with spin. DFT starts from a learned potential's guess (PET-MAD or PET-OMat) where that lies near the starting structure, and from the starting structure too where the guess goes far. A few collinear magnetic orders are tried wherever a moment survives, and the relaxation keeps the starting symmetry unless such an order lowers it. All this is at 0 K, for perfectly ordered crystals, without zero-point energy, spin–orbit coupling, a Hubbard U or long-range dispersion forces.", "caveats": ["Holding 4f in the core can leave false steps in formation energy against La and Lu, which keep it in the valence. We haven't measured them in PBE. A frozen 4f shell overstates the lanthanides' contraction. In our r²SCAN tests against measured cells, insulators' volumes were typically 2% too large with Pr or Nd and 1 to 2% too small with Dy to Tm, against 0.5% too large with Y, La or Lu.", "Our PAW files hold the 4f electrons of Dy in the core, as those of a trivalent ion, so its 4f moments and levels are left out unless a method treats that shell by name."]}, "notes": ["Dy is calculated as trivalent, with its 4f electrons held in the core, so their moment and levels are left out. Its PAW file is pslibrary's, regenerated by Quantum ESPRESSO 7.5's atomic code with an added f projector that was set by agreement with VASP.", "Holding 4f in the core can leave false steps in formation energy against La and Lu, which keep it in the valence. We haven't measured them in PBE. A frozen 4f shell overstates the lanthanides' contraction. In our r²SCAN tests against measured cells, insulators' volumes were typically 2% too large with Pr or Nd and 1 to 2% too small with Dy to Tm, against 0.5% too large with Y, La or Lu."], "structure": {"cell": {"a": 12.41}, "sites": [["Dy", "24c", 0.125, 0, 0.25], ["Ga", "16a", 0, 0, 0], ["Ga", "24d", 0.375, 0, 0.25], ["O", "96h", 0.0268, 0.0557, 0.6504]], "relaxed_in": "PBE", "starting_structure": "a measured one from the Crystallography Open Database", "before_relaxation": {"space_group": "Ia-3d", "cell": {"a": 12.306}, "sites": [["Dy", "24c", 0.125, 0, 0.25], ["Ga", "16a", 0, 0, 0], ["Ga", "24d", 0.375, 0, 0.25], ["O", "96h", 0.0278, 0.0549, 0.6499]]}}, "values": {"volume_Å3_per_atom": 11.95, "density_g_per_cm3": 7.15, "formation_energy_eV_per_atom": -2.531, "band_gap_eV": 3.31, "least_direct_gap_eV": 3.31, "magnetic_order_without_4f_moments": "none"}, "measured": ["Measured at 300 K: a = 12.306 Å (Patzke et al., Zeitschrift für Kristallographie - New Crystal Structures 214, 143, 1999; COD 8101510). The relaxed volume is 2.6% larger. In the measured cell, the relaxed fractional coordinates put every atom within 0.02 Å of its measured place."], "notes_on_the_results": {"notes": ["Relaxed Dy₃Ga₅O₁₂: space group Ia-3d, 80 atoms in the primitive cell, 11.95 Å³ per atom, 7.15 g/cm³", "Neighbours: Dy has 8 O (4 at 2.36 and 4 at 2.45 Å). Ga1 has 6 O at 2.02 Å [GaO₆ octahedron, angles 84 to 96°]. Ga2 has 4 O at 1.87 Å [GaO₄ tetrahedron, angles 99 to 115°]. O has 2 Ga at 1.87 and 2.02 Å (126° apart) and 2 Dy at 2.36 and 2.45 Å. The shortest Dy–Ga distance is 3.10 Å, Ga–Ga 3.47 Å and Dy–Dy 3.80 Å.", "Formation energy: −2.531 eV per atom, from hcp Dy (space group P6_3/mmc), α-Ga (space group Cmce) and O₂ molecules.", "Magnetism: no moments survive from a start with parallel spins. Dy's 4f moment is left out, since its 4f electrons are held in the core.", "Band gap (PBE): 3.31 eV, direct, at Γ."]}, "run_times": {"this_calculation": ["The learned potential PET-OMat, first guess at the structure, which DFT may not use (80 atoms): 10 s on 4 vCPUs (AMD EPYC).", "Our DFT code, PBE single point, 2 runs (80 atoms): 20 s (4×4×4 k-mesh) and 36 s (3×3×3 k-mesh, spin-polarised) on 16 vCPUs (AMD EPYC).", "Our DFT code, PBE relaxation (80 atoms, 3×3×3 k-mesh, 5 steps): 63 s on 16 vCPUs (AMD EPYC).", "Our DFT code, PBE single point with band energies, 3 runs (80 atoms, 3×3×3 k-mesh): from 18 s (bands at 2 k-points) to 21 s (bands at 8 k-points) on 16 vCPUs (AMD EPYC), summing to 59 s.", "Together these used 48 vCPU-minutes."]}}